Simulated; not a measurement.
{"material": "amorphous Hf₅₃Al₃₉Ta₈ oxide", "family": "amorphous high-κ oxides", "design": {"base": "Hf", "second": "Ta", "second_percent": 8, "third": "Al", "third_percent": 39, "fourth": null, "fourth_percent": 0, "nitrogen": 0}, "nominal_atomic_percent": {"Al": 13.71, "Hf": 18.63, "O": 64.85, "Ta": 2.81}, "method": "One cell of this glass, which learned potentials quenched from the melt and DFT then relaxed. One cell's values scatter about the glass's. Springs kept the hot anions from pairing. So fast a quench leaves more disorder than a real glass has, and the composition may really crystallise or unmix. VASP then calculated the cells in r²SCAN+rVV10 at one k-point, without spin. A cell counts as relaxed if no force is over 0.15 eV/Å. A learned potential proposes how the ions follow a strain or a field, and directions in which it slides are pinned. That can leave one cell's modulus a fifth too high. The moduli are Voigt's averages, an upper bound. Neighbours are counted within 1.32 times the cation's usual distance to its three nearest anions, and their means are over the cations. The mean bond length averages each kind of bond's median. The formation energy is from the elements' crystals and molecules, whose runs had their own cutoff and k-meshes, with no correction. The electrons' responses are plain r²SCAN's. The spectrum is of independent electrons on a finer mesh, with the empty bands raised by HSE06's shift. Tauc's line is fitted where α is 30,000 to 200,000 per cm, and no gap is given where it ends well below the cells' lowest transitions. The index is at 633 nm, from ε∞ in a finite field, with that spectrum's dispersion.", "check_against_measurements": {"summary": "Against measurements on dense films and bulk glasses of oxides and oxynitrides, this method's mean error, and its root-mean-square error in a change, were: density 1% low and 5% (45 cases); Young's modulus 18% low and 21% (29 cases); index 1% high and 3% (34 cases); dielectric constant κ 3% low and 37% (76 cases); Tauc gap 13% low and 23% (31 cases, and 1 with no value). Over amorphous materials of all sorts, they were 1% high and 2% for 50 bond lengths, and 1% high and 13% for 53 coordination numbers. No formation energy or thermal conductivity was compared.", "properties": {"density": {"bar": "met", "least_change_taken_as_resolved": "12%"}, "Young's modulus": {"bar": "missed, with an error in a change of 21% (23% among films), against a bar of 11% and 64% for predicting no change", "least_change_taken_as_resolved": "26%"}, "refractive index": {"bar": "missed, with an error in a change of 4.1% among films, against a bar of 3.5% and 19% for predicting no change", "least_change_taken_as_resolved": "7%"}, "dielectric constant κ": {"bar": "missed, with an error in a change of 37% (45% among films), against a bar of 15% and 90% for predicting no change", "least_change_taken_as_resolved": "57%"}, "Tauc gap": {"bar": "missed, with an error in a change of 23%, against a bar of 9% and 39% for predicting no change", "least_change_taken_as_resolved": "26%"}, "mean bond length": {"bar": "missed, with an error in a change of 2.7% among films, against a bar of 2% and 22% for predicting no change", "least_change_taken_as_resolved": "4%"}, "mean coordination number": {"bar": "missed, with an error in a change of 13% (15% among films), against a bar of 10% and 69% for predicting no change", "least_change_taken_as_resolved": "17%"}}}, "atoms_in_the_cell": {"Al": 13, "Hf": 18, "O": 63, "Ta": 3}, "density_g_per_cm3": 7.158, "youngs_modulus_gpa": 146.726, "mean_coordination": 5.824, "mean_bond_length_angstrom": 1.998, "formation_energy_ev_per_atom": -3.461, "static_dielectric_constant": 13.982, "refractive_index": 1.937, "tauc_gap_ev": 5.117, "bulk_modulus_gpa": 111.439, "shear_modulus_gpa": 57.29, "electronic_dielectric_constant": 3.655, "hse06_gap_between_levels_at_gamma_ev": 4.892, "failures": [], "structure_from_the_learned_potential": {"cubic_cell_side_angstrom": 10.639, "positions_angstrom": {"Al": [[2.781, 6.178, 9.032], [7.819, 6.501, 0.408], [9.981, 5.564, 2.504], [9.409, 0.509, 4.389], [2.001, 4.676, 2.192], [0.398, 9.905, 10.27], [3.431, 3.764, 0.229], [6.187, 7.464, 8.746], [7.253, 1.592, 7.829], [3.494, 4.449, 5.42], [8.047, 3.368, 5.422], [0.649, 6.926, 0.128], [4.484, 6.444, 0.646]], "Hf": [[1.659, 8.571, 7.62], [6.624, 6.163, 5.351], [9.428, 7.064, 8.263], [1.851, 10.327, 4.583], [2.857, 8.881, 1.006], [2.732, 2.995, 7.864], [2.552, 1.246, 1.556], [6.653, 4.691, 2.453], [9.389, 9.045, 2.074], [5.947, 2.166, 10.455], [7.156, 1.38, 2.636], [7.516, 9.901, 9.937], [4.161, 10.23, 9.058], [4.016, 7.691, 5.976], [6.151, 8.526, 3.028], [10.154, 0.436, 7.283], [9.493, 8.157, 5.054], [0.92, 3.118, 4.426]], "O": [[7.595, 8.233, 1.18], [1.517, 3.947, 6.383], [8.478, 0.504, 8.562], [10.568, 9.523, 8.59], [10.592, 9.659, 3.885], [8.304, 6.948, 6.154], [5.702, 2.712, 3.612], [8.448, 5.356, 1.677], [1.334, 10.34, 6.647], [2.346, 8.411, 5.22], [2.441, 4.452, 3.939], [3.867, 10.487, 0.454], [4.653, 6.312, 9.397], [0.806, 5.824, 1.487], [6.158, 5.878, 0.883], [4.197, 4.35, 7.316], [3.685, 2.676, 5.619], [3.525, 1.456, 8.646], [1.157, 0.611, 0.409], [0.678, 8.565, 0.916], [1.901, 1.61, 3.479], [7.568, 4.617, 4.241], [3.682, 5.056, 1.46], [6.25, 1.433, 6.351], [0.051, 4.032, 2.979], [6.06, 0.663, 8.996], [2.274, 9.328, 9.518], [8.759, 2.419, 6.986], [8.038, 8.814, 3.691], [2.455, 4.381, 9.35], [7.221, 5.987, 9.233], [6.784, 0.492, 0.817], [6.867, 4.393, 6.579], [4.919, 3.864, 9.815], [5.739, 6.698, 7.214], [0.105, 1.383, 5.269], [4.261, 2.277, 0.897], [9.708, 5.033, 8.197], [8.922, 0.346, 2.64], [1.995, 3.214, 1.184], [4.49, 5.825, 5.114], [2.779, 6.77, 7.369], [6.904, 3.08, 8.784], [9.478, 6.892, 10.38], [3.83, 9.125, 7.435], [2.52, 9.947, 2.637], [5.629, 8.857, 9.664], [3.765, 0.115, 5.107], [7.039, 2.999, 1.318], [7.843, 8.328, 8.609], [0.64, 2.196, 8.058], [9.062, 10.12, 5.875], [6.393, 6.546, 3.326], [4.532, 7.945, 1.709], [2.693, 6.97, 0.072], [9.327, 9.94, 0.234], [9.799, 4.032, 5.442], [0.907, 6.934, 8.998], [9.917, 7.12, 3.337], [10.623, 7.734, 6.704], [8.219, 1.923, 4.372], [5.66, 8.234, 4.962], [5.892, 0.084, 3.521]], "Ta": [[5.049, 1.423, 4.942], [5.862, 4.745, 8.301], [10.299, 3.64, 7.216]]}}, "structure_relaxed_by_dft": {"cubic_cell_side_angstrom": 10.586, "positions_angstrom": {"Al": [[2.758, 6.133, 8.962], [7.778, 6.46, 0.393], [9.915, 5.515, 2.469], [9.349, 0.492, 4.358], [1.988, 4.643, 2.195], [0.415, 9.833, 10.191], [3.41, 3.736, 0.223], [6.128, 7.436, 8.696], [7.226, 1.574, 7.799], [3.486, 4.441, 5.422], [8.0, 3.35, 5.402], [0.659, 6.876, 0.116], [4.448, 6.421, 0.634]], "Hf": [[1.661, 8.504, 7.547], [6.604, 6.136, 5.312], [9.378, 7.085, 8.214], [1.823, 10.313, 4.582], [2.834, 8.838, 1.022], [2.714, 2.957, 7.807], [2.546, 1.239, 1.561], [6.566, 4.67, 2.436], [9.365, 9.002, 2.046], [5.919, 2.149, 10.4], [7.131, 1.39, 2.615], [7.478, 9.838, 9.91], [4.138, 10.166, 9.025], [4.007, 7.667, 5.915], [6.13, 8.506, 2.993], [10.1, 0.436, 7.257], [9.457, 8.111, 5.014], [0.922, 3.116, 4.432]], "O": [[7.552, 8.205, 1.157], [1.49, 3.965, 6.372], [8.453, 0.502, 8.543], [10.476, 9.388, 8.525], [10.543, 9.61, 3.853], [8.262, 6.933, 6.138], [5.641, 2.727, 3.586], [8.388, 5.309, 1.651], [1.351, 10.319, 6.656], [2.301, 8.38, 5.217], [2.436, 4.451, 3.938], [3.847, 10.439, 0.468], [4.627, 6.271, 9.328], [0.804, 5.781, 1.472], [6.115, 5.865, 0.863], [4.175, 4.343, 7.268], [3.619, 2.654, 5.627], [3.543, 1.466, 8.647], [1.154, 0.583, 0.42], [0.678, 8.507, 0.912], [1.939, 1.618, 3.494], [7.531, 4.583, 4.199], [3.671, 5.025, 1.465], [6.213, 1.439, 6.333], [0.058, 4.002, 2.966], [6.04, 0.633, 8.95], [2.24, 9.291, 9.46], [8.718, 2.392, 6.956], [8.008, 8.804, 3.664], [2.447, 4.344, 9.297], [7.189, 5.969, 9.179], [6.731, 0.468, 0.831], [6.839, 4.371, 6.537], [4.901, 3.851, 9.774], [5.704, 6.67, 7.16], [0.112, 1.356, 5.228], [4.246, 2.269, 0.905], [9.636, 5.051, 8.177], [8.895, 0.366, 2.601], [1.974, 3.19, 1.178], [4.491, 5.795, 5.056], [2.779, 6.71, 7.294], [6.876, 3.061, 8.748], [9.436, 6.883, 10.33], [3.833, 9.058, 7.405], [2.501, 9.892, 2.652], [5.568, 8.793, 9.662], [3.753, 0.089, 5.111], [7.012, 2.986, 1.303], [7.762, 8.309, 8.544], [0.634, 2.182, 8.021], [9.024, 10.057, 5.849], [6.397, 6.532, 3.291], [4.502, 7.901, 1.72], [2.689, 6.937, 0.061], [9.299, 9.896, 0.218], [9.742, 4.013, 5.422], [0.927, 6.882, 8.939], [9.852, 7.079, 3.286], [0.009, 7.662, 6.633], [8.162, 1.895, 4.37], [5.658, 8.204, 4.927], [5.853, 0.101, 3.508]], "Ta": [[5.016, 1.413, 4.918], [5.837, 4.725, 8.262], [10.235, 3.653, 7.21]]}}, "run_times": ["melt and quench on the learned potential PET-MAD-S 1.6 (with VASP's single points, to correct its pressure), 6 runs (96 to 99 atoms): 7,318 to 7,772 s each on 4 vCPUs (AMD EPYC).", "r²SCAN+rVV10 relaxation in VASP, 6 runs (96 to 99 atoms): 387 to 866 s each on 16 vCPUs (AMD EPYC, Intel Xeon).", "r²SCAN response to a field in VASP, 4 runs (97 to 99 atoms): 1,271 to 2,284 s each on 16 vCPUs (AMD EPYC).", "r²SCAN+rVV10 force constants in VASP, 4 runs (97 to 99 atoms): 523 to 654 s each on 16 vCPUs (AMD EPYC).", "r²SCAN+rVV10 elastic constants in VASP, 6 runs (96 to 99 atoms): 820 to 1,415 s each on 16 vCPUs (AMD EPYC, Intel Xeon).", "HSE06 levels in VASP, 4 runs (97 to 99 atoms): 183 to 294 s each on 16 vCPUs (AMD EPYC).", "r²SCAN optical spectrum in VASP, 4 runs (97 to 99 atoms): 553 to 834 s each on 16 vCPUs (AMD EPYC)."]}